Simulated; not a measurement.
{"formula": "ScMg6Ag", "space_group": "P4/mmm", "property": "electric field gradients and quadrupole couplings", "method": {"name": "r²SCAN", "program": "dft", "known_error": "In our tests on 74 crystals, 83 quadrupole couplings of various elements lay typically 10% from the measured ones, and within 25% four times in five, though small ones can be far off."}, "notes": ["The gradients are for atoms at rest. Vzz is the tensor's principal value of largest size. A coupling is the size of eQVzz/h, for the isotope's tabulated quadrupole moment Q (Stone, IAEA, INDC(NDS)-0833, 2021). A site's number counts its element's sites in the structure's order."], "caution": "Some of these results are doubtful; see the notes after them.", "structure": {"cell": {"a": 4.701, "c": 7.696}, "sites": [["Sc", "1a", 0, 0, 0], ["Mg", "1c", 0.5, 0.5, 0], ["Mg", "1d", 0.5, 0.5, 0.5], ["Mg", "4i", 0, 0.5, 0.2703], ["Ag", "1b", 0, 0, 0.5]], "relaxed_in": "r²SCAN", "starting_structure": "a calculated one from the Alexandria database"}, "values": {"sites": {"Sc": {"Vzz_1e21_V_per_m2": 0.79, "asymmetry": 0.0, "Vzz_axis": "along c", "isotope": "45Sc", "quadrupole_coupling_size_MHz": 4.19, "highest_NQR_line_MHz": 0.897}, "Mg1": {"Vzz_1e21_V_per_m2": 0.64, "asymmetry": 0.0, "isotope": "25Mg", "quadrupole_coupling_size_MHz": 3.09, "highest_NQR_line_MHz": 0.928}, "Mg2": {"Vzz_1e21_V_per_m2": 0.84, "asymmetry": 0.0, "isotope": "25Mg", "quadrupole_coupling_size_MHz": 4.04, "highest_NQR_line_MHz": 1.21}, "Mg3": {"Vzz_1e21_V_per_m2": 0.35, "asymmetry": 0.82, "isotope": "25Mg", "quadrupole_coupling_size_MHz": 1.7, "highest_NQR_line_MHz": 0.465}, "Ag": {"Vzz_1e21_V_per_m2": -1.49, "asymmetry": 0.0}}}, "ground_state": {"method": "r²SCAN", "program": "dft", "energy_above_hull_meV_per_atom": 39, "magnetic_order": "none"}, "notes_on_the_results": {"notes": ["At Mg1, Mg2, Mg3 and Ag, a coarser mesh of k-points may change the gradient by up to a quarter, or by 0.04 × 10²¹ V/m² where it is small.", "Where the asymmetry is near 1, Vzz's sign and axis say little.", "The remaining notes are on the crystal's structure and ground state.", "The crystal's relaxation moved far from the starting structure."]}, "run_times": {"this_property": ["r²SCAN single point with electric field gradients (8 atoms, 2,268 k-points): 10 s on 16 vCPUs (AMD EPYC).", "r²SCAN single point with electric field gradients (8 atoms, 1,210 k-points): 16 s on 4 vCPUs (AMD EPYC).", "Together these used 3.7 vCPU-minutes."]}}